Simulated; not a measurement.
{"formula": "Sc5ZrP6", "space_group": "C2/m", "property": "orbital make-up of the electronic states", "method": {"name": "r²SCAN, with Löwdin's projections of the states", "program": "our DFT code", "known_error": "In our tests on 61 crystals, our DFT code and VASP agreed within 0.05 eV on a centre and 1 point on a share nine times in ten, but another choice of orbitals often changes a share by 10 to 60% of itself, and typically moves a centre by 0.1 eV, or by 0.3 for an early metal's d and 0.7 for a metal's p."}, "notes": ["Our DFT code projects the states on free atoms' orbitals, made orthogonal by Löwdin's method, and our own script averages over energy, so counts and shares are approximate.", "A shell's centre is the mean energy of the middle 80% of its filled states, over all its element's atoms, and its marks are the means around their 10% and 90% points. Its count includes its share of the bonds, so a formally empty shell has one too.", "Energies are from the Fermi level, and states are counted down to −17 eV. A shell may have gaps between its marks, so its centre is a mean and needn't be a level. Weight in a distant band can pull a mark far out, and the centre too.", "Densities of states are of both spins, and are converged to about 5%, except beside narrow peaks and in dips. Those at the Fermi level are averaged over about 0.1 eV, so beside a steep edge they take in its tail.", "The rest of the states lies in shells that aren't named, such as most elements' outer s, or in no orbital, as between the atoms. Most metals' empty p shells aren't projected on, so their neighbours' counts and shares take in part of that weight.", "The d shell of Sc is wide enough to take in part of the neighbours' states, so its weight in the filled states and at the Fermi level can be too high."], "structure": {"cell": {"a": 6.501, "b": 11.257, "c": 6.502, "beta": 109.44}, "sites": [["Sc", "2a", 0, 0, 0], ["Sc", "4g", 0, 0.3332, 0], ["Sc", "4h", 0, 0.1667, 0.5], ["Zr", "2d", 0, 0.5, 0.5], ["P", "4i", 0.2504, 0, 0.7497], ["P", "8j", 0.2502, 0.1665, 0.25]], "relaxed_in": "r²SCAN", "starting_structure": "a calculated one from the Alexandria database"}, "values": {"filled_shells": {"Sc 3d": {"electrons_per_atom": 1.8, "centre_eV": null, "lower_mark_eV": null, "upper_mark_eV": -1.3}, "Zr 4d": {"electrons_per_atom": 2.9, "centre_eV": null, "lower_mark_eV": null, "upper_mark_eV": -1.4}, "P 3p": {"electrons_per_atom": 4.0, "centre_eV": -3.14, "lower_mark_eV": -4.7, "upper_mark_eV": -1.8}}, "states_at_the_fermi_level_per_eV_per_atom": 0.17, "mean_states_per_eV_per_atom_in_ranges_from_the_fermi_level": {"−1.5 to 0 eV": 0.14, "−0.3 to 0 eV": 0.15, "0 to 0.3 eV": 0.21, "0 to 1.5 eV": 0.41}, "shares_at_the_fermi_level_percent": {"Sc 3d": 55, "P 3p": 20, "Zr 4d": 19, "the rest": 6}, "states_at_the_fermi_level_per_eV_per_atom_of_its_element": {"Sc 3d": 0.23, "Zr 4d": 0.39, "P 3p": 0.069}}, "ground_state": {"method": "r²SCAN", "program": "our DFT code", "energy_above_hull_meV_per_atom": 0, "magnetic_order": "none"}, "notes_on_the_results": {"notes": ["Part of Sc 3d lies far down, among the s bands, which pull its lower mark down to −8.0 eV, and can pull its centre too, which comes out at −3.03 eV, so neither is given as a value.", "Part of Zr 4d lies far down, among the s bands, which pull its lower mark down to −8.5 eV, and can pull its centre too, which comes out at −3.55 eV, so neither is given as a value.", "Within 1.5 eV of the Fermi level the density of states, per eV and atom and averaged over about 0.1 eV, is highest (0.74) at the upper end of that range. Within 1.5 eV of the Fermi level it is lowest (0.11) at −0.70 eV."]}, "run_times": {"this_property": ["Our DFT code, r²SCAN single point with density of states (12 atoms, 294 k-points, 1,584-point k-mesh for the density of states): 42 s on 16 vCPUs (AMD EPYC)."]}}